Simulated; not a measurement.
{"formula": "CrPdP", "space_group": "P-62m", "property": "surface energy and work function", "of": {"face": "(1 1 -2 1)", "terminations": ["2 P, with 2 Cr at 0.25 Å beneath it as cut", "P, with Pd at 0.08 Å beneath it as cut"]}, "method": {"name": "r²SCAN on a slab", "program": "dft", "known_error": "In our r²SCAN tests on four faces of Fe and Ni, work functions were 0.25 to 1.0 eV too low, and Fe's mean surface energy matched measurement; other magnets' are untested."}, "notes": ["The slab was started in the crystal's magnetic order, and no other was tried at the face.", "The surface stress is rough: in our test on one face of a metal, it went from 0.8 to 1.9 N/m with the mesh and the thickness.", "The moments are sizes, for each element's outermost atoms, however deep those lie. Each is within a sphere whose radius is about 0.4 of its atom's shortest bond, so a change in that bond at the face changes the value by that alone.", "The cut breaks 16.8 Cr–Pd (2.81 to 2.87 Å), 13.1 Cr–P (2.53 to 2.66 Å), 9.4 Pd–P (2.38 to 2.48 Å) and 3.7 Pd–Pd (2.97 Å) bonds per nm², for the two new faces together.", "The slab's two sides differ, so its energy and stress are their means, and any pair of numbers is in the order of the terminations.", "The slab is bare and stoichiometric. A learned potential (PET-OMat) chose its cut and starting positions, from which r²SCAN relaxed it, with its middle held. A reconstruction may have been missed, and no other thickness was tried.", "The remaining notes are on the crystal's structure and ground state.", "r²SCAN can give a metal moments that are too large, or that the real one lacks, and can choose the wrong order.", "r²SCAN's large moments on Cr made several metals' volumes over 5% too large in our tests."], "values": {"mean_surface_energy_J_per_m2": 1.14, "work_function_eV": [4.68, 4.76], "mean_tensile_surface_stress_averaged_over_directions_N_per_m": 1.8, "outer_atoms_move_out_from_slab_middle_A": [{"P": -0.15}, {"P": 0.01}], "moment_within_spheres_of_topmost_atoms_μB": [{"Cr": 3.31}, {"Cr": 3.47}], "their_moment_within_spheres_in_the_crystal_μB": [{"Cr": 3.23}, {"Cr": 3.23}]}, "structure": {"cell": {"a": 6.41, "c": 3.589}, "sites": [["Cr", "3f", 0.3949, 0, 0], ["Pd", "3g", 0.7326, 0, 0.5], ["P", "1a", 0, 0, 0], ["P", "2d", "1/3", "2/3", 0.5]], "relaxed_in": "r²SCAN", "starting_structure": "a calculated one from the Materials Project", "slab": {"atoms": 45, "thickness_A": 12.0, "surface_cell": {"a": 7.35, "b": 7.35, "gamma": 98.2}}}, "ground_state": {"method": "r²SCAN", "program": "dft", "energy_above_hull_meV_per_atom": 0, "magnetic_order": "ferromagnetic"}, "run_times": {"this_property": ["The learned potential PET-OMat, first guess at the structure, which DFT may not use (9 atoms): 12 s on 4 vCPUs (Intel Xeon).", "The learned potential PET-OMat, screening and relaxations of candidate slabs, 3 runs (at most 96 atoms): from 26 s (1 face) to 2.8 min (12 faces) on 16 vCPUs, summing to 4.4 min.", "r²SCAN relaxation in a fixed cell, 3 runs (spin-polarised, cell with vacuum): from 36 s (18 atoms, 66 k-points, 6 steps) to 2.8 min (45 atoms, 25 k-points, 5 steps) on 16 vCPUs, summing to 5.0 min.", "r²SCAN single point, 6 runs (spin-polarised): from 19 s (9 atoms, 1,539 k-points) to 5.9 min (45 atoms, 64 k-points, cell with vacuum) on 16 vCPUs, summing to 11 min.", "Together these used 5.4 vCPU-hours.", "These runs were for 3 cuts of its faces together."]}}